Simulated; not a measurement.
{"material": "amorphous La₄₁Si₄₀Zr₁₉ oxide", "nominal_atomic_percent": {"La": 14.67, "O": 64.22, "Si": 14.31, "Zr": 6.8}, "how_its_cells_were_made": "The learned potential PET-MAD-S 1.6 cooled 6 melts of about 100 atoms (starting temperature 3800 to 4400 K) at 84 to 97 K/ps, with its pressure corrected to DFT's, to 45% of their starting temperature, and then to 300 K in a few ps. VASP, in r²SCAN+rVV10 without spin, then relaxed each glass's atoms and volume at 0 K. Springs kept the hot anions from pairing. So fast a quench leaves more disorder than a real glass has, and the composition may really crystallise or unmix.", "cell": "Number 4 of 6. One cell's values scatter about the glass's.", "atoms_in_the_cell": {"La": 14, "O": 63, "Si": 14, "Zr": 7}, "structure": {"method": "A learned potential's quench, last relaxed in r²SCAN+rVV10 by our DFT code.", "cubic_cell_side_angstrom": 11.096, "positions_angstrom": {"La": [[1.84, 6.68, 5.74], [9.65, 8.75, 1.23], [3.74, 4.09, 8.39], [8.44, 1.2, 0.24], [0.4, 0.71, 2.95], [6.62, 6.52, 7.54], [6.88, 4.96, 0.31], [2.66, 9.03, 2.15], [9.29, 1.35, 6.04], [10.93, 3.38, 9.15], [6.17, 3.68, 4.93], [0.64, 10.14, 7.44], [7.32, 6.73, 3.39], [6.36, 10.83, 7.2]], "O": [[4.22, 1.92, 1.23], [8.84, 2.03, 9.32], [7.5, 4.94, 9.23], [7.41, 8.81, 8.11], [1.89, 3.55, 7.04], [5.94, 0.18, 10.56], [3.38, 8.17, 4.39], [10.46, 11.01, 0.76], [7.5, 10.15, 1.87], [10.23, 4.31, 2.63], [0.24, 6.05, 7.43], [5.97, 8.71, 3.99], [7.69, 10.79, 5.27], [4.2, 2.64, 5.35], [1.04, 2.63, 1.98], [9.22, 1.79, 2.64], [1.89, 0.03, 1.05], [4.06, 9.06, 0.29], [0.76, 1.69, 10.53], [1.97, 3.95, 10.04], [0.5, 5.52, 0.97], [5.51, 6.5, 5.08], [3.8, 2.07, 9.92], [3.44, 6.8, 1.66], [4.87, 5.31, 10.2], [4.73, 8.1, 9.01], [8.43, 9.69, 10.36], [0.3, 1.53, 7.21], [9.0, 6.31, 1.35], [4.97, 8.56, 6.53], [9.46, 3.94, 0.15], [6.47, 2.71, 10.64], [2.48, 0.89, 6.11], [10.69, 6.35, 9.9], [6.24, 7.52, 0.52], [2.45, 8.67, 7.4], [9.1, 3.39, 4.75], [8.96, 6.41, 7.62], [0.08, 8.29, 5.6], [5.32, 5.22, 2.63], [5.77, 1.68, 8.48], [9.34, 3.67, 7.33], [4.93, 11.08, 5.32], [9.14, 10.72, 7.87], [4.87, 10.52, 2.2], [10.51, 10.67, 4.93], [10.12, 8.47, 8.57], [7.99, 5.76, 5.29], [0.7, 8.08, 0.63], [7.64, 4.06, 2.67], [0.88, 10.31, 9.66], [0.98, 2.53, 4.72], [2.81, 5.39, 3.88], [0.23, 5.25, 4.76], [5.92, 4.31, 7.2], [0.4, 9.3, 3.06], [5.91, 1.46, 3.26], [7.22, 2.07, 6.5], [2.26, 6.68, 10.15], [9.16, 8.48, 3.7], [3.25, 0.91, 3.55], [2.89, 4.23, 1.78], [3.7, 6.38, 7.34]], "Si": [[10.29, 6.85, 8.38], [1.46, 2.22, 6.28], [3.74, 5.43, 2.5], [4.87, 7.98, 4.95], [0.87, 6.69, 10.93], [10.51, 9.11, 4.38], [8.74, 9.44, 8.77], [8.98, 3.32, 3.14], [3.86, 7.97, 7.67], [4.53, 1.02, 2.46], [0.76, 0.11, 10.96], [10.03, 5.05, 1.16], [5.35, 1.63, 10.07], [3.79, 1.11, 5.12]], "Zr": [[2.44, 2.68, 0.37], [5.97, 9.54, 0.53], [4.15, 7.07, 10.75], [9.71, 5.12, 6.03], [1.24, 4.11, 3.32], [6.63, 10.64, 3.69], [7.38, 3.14, 8.34]]}}, "density": {"method": "The volume that VASP's r²SCAN+rVV10 gave after the learned potential's quench.", "known_error": "It was 4% from the measured density (root mean square) in 45 oxide glasses and dense films.", "g_per_cm3": 4.84}, "thermal_conductivity": {"method": "Calculated by the harmonic theory of Allen and Feldman, in r²SCAN+rVV10 without spin, by our plane-wave PAW DFT code. That relaxed the cell's atoms again at its volume, to 0.003 eV/Å, and found its force constants by perturbation theory, at 500 eV and Γ. They were interpolated to 4×4×4 wavevectors, with the long-ranged forces of the Born charges. A mode's diffusivity sums its couplings to the others by the heat flux, and we gave that sum's delta function a Gaussian's standard deviation of 1.1 meV, which is four spacings of the lower half of the modes. The modes have Bose–Einstein statistics, and the structure is frozen at every temperature. Anharmonicity, the long free paths of sound waves, any electrons' heat and a film's interfaces are left out.", "known_error": "It usually reads low, and it failed its check on films. For about 55 bulk oxide glasses at room temperature, it gave a median 0.8 of the measured value, and 0.65 to 1.1 for eight in ten. About a quarter of those were measured as diffusivities, which we multiplied by our own heat capacities. For 19 oxide and nitride films the median was 0.8 too, but that range was 0.5 to 1.6, and it predicted the changes between one laboratory's films no better than assuming none. In–Zn and In–Ga–Zn oxides read 0.45 to 0.75, and no oxide of Hf or Zr could be checked. Other temperatures are nearly unchecked, and the cold values can be much lower still, as Si₃N₄'s was at 100 K.", "at_300_k_w_per_m_k": 0.687, "along_x_y_and_z_at_300_k_w_per_m_k": [0.648, 0.696, 0.716], "by_temperature_w_per_m_k": {"100 K": 0.379, "150 K": 0.502, "200 K": 0.586, "250 K": 0.645, "300 K": 0.687, "400 K": 0.741, "500 K": 0.773, "600 K": 0.793}}, "dielectric_response": {"method": "Perturbation theory in r²SCAN+rVV10 by our DFT code, on a shifted 2×2×2 mesh, with the ions' part from the harmonic modes at Γ. One soft mode can dominate that part in a cell.", "known_error": "These weren't themselves checked against measurements. In 356 oxide cells both constants were a median 2% above those of a method in VASP, whose static constant erred by about 25% against measured oxides. That one was 1.6 to 1.8 times too high for five of nine films with much La or Zr, and only 0.4 to 0.6 of the four highest measured constants, those of Nb₂O₅, SrTa₂O₆, LaLuO₃ and a bismuth borate.", "electronic_dielectric_constant": 3.55, "static_dielectric_constant": 16.7, "mean_born_charges_e": {"La": 4.13, "O": -2.18, "Si": 3.3, "Zr": 4.73}}, "run_times": ["r²SCAN+rVV10 relaxation, perturbation theory with a field and Allen–Feldman sums in our DFT code (98 atoms): 497 s on 16 vCPUs (AMD EPYC)."]}